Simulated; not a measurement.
{"formula": "CoGa2O4", "space_group": "Imma", "property": "the electronic and static permittivities, Born charges and optical vibrations at Γ", "method": {"name": "the dielectric response, starting from the crystal as relaxed in PBE+U (U = 3.32 eV on Co)", "program": "our DFT code", "run_in": "PBE+U", "as_run": ["Our DFT code calculated the response to a field and the vibrations at Γ by perturbation theory in PBE+U, for the relaxed crystal, in its magnetic order."], "by_quantity": ["birefringence: PBE+U, of the electrons alone, at long wavelengths; in size", "refractive index: PBE+U, of the electrons alone, at long wavelengths"], "in_general": "Perturbation theory gives the electronic permittivity and, except in most magnets, the Born charges. Where it can't take the ground state's functional, another stands in. Harmonic vibrations give the ions' part. Against measurements, r²SCAN's electronic permittivity was typically 5% off (HSE06's 2%), at worst 31% high or 66% low, and the top frequency 3%. Across 120 crystals, r²SCAN's static permittivity was typically 4% off below 20, and 21% above. Our DFT code gives the electrons' response and force constants. A repeat uses VASP. Our own scripts take slopes where runs give only forces or Berry phases, impose symmetry and sum rules, find the modes, and apply Gonze and Lee's formulas.", "caveats": ["In our tests r²SCAN's ε∞ was 7% above measurement in GaAs, but 29% in Cu₂O, whose band edge has d states.", "The real crystal is a cubic spinel with somewhat over half its Co on octahedral sites, mixed with Ga, and the rest on tetrahedral ones. This is an ordered model with all of it on octahedral sites, in Imma, whose a and b axes lie at 45° to the cube's."]}, "notes": ["Our DFT code calculated the response to a field and the vibrations at Γ by perturbation theory in PBE+U, for the relaxed crystal, in its magnetic order."], "caution": "Some of these results are doubtful; see the notes after them.", "values": {"electronic_permittivity": 4.68, "static_permittivity": 12.0, "refractive_index": 2.163, "birefringence": 0.027, "lowest_optical_vibration_at_Γ_in_cm⁻¹": 129, "highest_vibration_at_Γ_without_the_longitudinal_shift_in_cm⁻¹": 662, "highest_vibration_at_Γ_with_the_longitudinal_shift_in_cm⁻¹": 662}, "structure": {"cell": {"a": 5.871, "b": 6.017, "c": 8.46}, "sites": [["Co", "4c", 0.25, 0.25, 0.25], ["Ga", "4a", 0, 0, 0], ["Ga", "4e", 0, 0.25, 0.6349], ["O", "8h", 0, 0.0054, 0.2354], ["O", "8i", 0.2349, 0.25, 0.9981]], "relaxed_in": "PBE+U (U = 3.32 eV on Co)", "starting_structure": "a calculated one from the Alexandria database"}, "notes_on_the_results": {"notes": ["Electronic permittivity ε∞, with the ions held: 4.65 along a, 4.76 along b and 4.64 along c, with a mean of 4.68. Well below the gap and above the vibrations, the mean gives a refractive index of 2.163, and the birefringence is 0.027. In PBE+U, whose gaps are usually too narrow, the least direct gap is only 1.01 eV, so the index and the figures that follow from it may be too large. In our tests r²SCAN's ε∞ was 7% above measurement in GaAs, but 29% in Cu₂O, whose band edge has d states.", "Born charges in e, as means over directions: Co +2.10 (principal values +1.87, +2.20 and +2.23), Ga1 +3.27, Ga2 +3.08, O1 −2.08 (principal values −2.57, −1.90 and −1.76), O2 −2.15 (principal values −2.73, −1.95 and −1.77).", "Static permittivity, with the ions free and the cell held: 12.9 along a, 12.1 along b and 10.9 along c, with a mean of 12.0. Of the 7.29 that the ions add to the mean, 1.69 comes from the vibration at 348 cm⁻¹ (kinetic energy 62% O and 33% Co), 1.38 from that at 371 cm⁻¹ (70% O, 16% Co and 14% Ga) and 1.32 from that at 364 cm⁻¹ (57% O and 40% Ga). The lowest vibration that adds 0.1 or more is at 140 cm⁻¹ (68% Ga and 25% Co), and adds 0.13. The polar vibrations' mean frequency, weighted by what each adds and taken over inverse squares, is 313 cm⁻¹. That leaves out those under 140 cm⁻¹, which together add only 0.06.", "Optical vibrations at Γ, without the longitudinal shift, run from 129 to 662 cm⁻¹, and number 39. The lowest one's kinetic energy is 72% Co and 22% Ga, and the highest one's 100% O. With the field that a long polar wave brings, the polar vibrations reach 661 cm⁻¹ at most, so the highest frequency is still the 662 of one that isn't polar."], "on_the_method": {"caveats": ["In PBE+U, whose gaps are usually too narrow, the least direct gap is only 1.01 eV, so the index and the figures that follow from it may be too large."]}}, "run_times": {"this_calculation": ["Our DFT code, PBE+U DFPT Γ-point phonons, permittivity and Born charges with their ground state (28 atoms, 90 k-points, 480-point k-mesh for the field's response in a reduced basis, spin-polarised): 56 min on 32 vCPUs (Intel Xeon)."]}}